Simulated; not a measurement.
{"formula": "Tb3Mn3Ga2Si", "space_group": "P-62m", "property": "phonon spectrum", "method": {"name": "harmonic phonons by finite displacements in r²SCAN", "program": "Our DFT code for the forces and phonopy 4.13 for the interpolation, with our own scripts for the force constants and sums", "known_error": "In our tests on crystals that r²SCAN makes magnetic metals, the highest optical frequency at Γ, without any longitudinal shift, was typically 4% from the measured one and at worst 19% (12 crystals), but it gave a stable ferromagnet (hcp Co) a large imaginary mode in two programs."}, "notes": ["The force constants are from frozen waves at 12 distinct wavevectors, on a superlattice that is at least 14 Å across.", "The k-mesh stands for a supercell 42 Å across, and not the 48 or more that we aim at in a metal, to keep within our limits on one calculation's memory and time.", "Its magnetic state has less symmetry than its space group, as has any distortion that comes with it, which can split modes, and where it makes two kinds of one named point, the softer is listed.", "The electrons are smeared by 0.15 eV, which weakens any anomaly that comes from the Fermi surface.", "The sums over the modes are given whether or not the crystal survives to each temperature, and leave out anharmonicity, thermal expansion, the electrons' part and the spins' part.", "The sums also lack the part of the 4f electrons that are held in the core.", "The k-points can move a metal's low modes far: in our tests a denser mesh raised one by half in one metal, and made a large imaginary one real in another.", "An instability that the Fermi surface causes between the calculated wavevectors could be missed, as could a weak one to a uniform strain.", "The Debye temperature is that of a Debye spectrum with the same mean frequency, and can lie far from the usual one, which rests on the sound waves.", "The dispersion's lines are in the reciprocal axes of the conventional cell, and run from Γ up to the wave that doubles the primitive cell. A point with * is interpolated, which is least sure for the lowest branches, and can make a real mode imaginary. The moments make some equivalent directions unlike. Each line is only one of those, and its indices don't say which.", "Our tests of these vibrations against measurement had no crystal with a partly filled 4f shell in the core.", "The remaining notes are on the crystal's structure and ground state.", "Tb is calculated as trivalent, with its 4f electrons held in the core, so their moment and levels are left out. Its PAW file is pslibrary's, regenerated with an added f projector that was set by agreement with VASP.", "r²SCAN can give a metal moments that are too large, or that the real one lacks, and can choose the wrong order.", "r²SCAN's large moments on Mn made several metals' volumes over 5% too large in our tests."], "caution": "The crystal's structure or ground state is in some doubt; see the notes after the results.", "values": {"has_imaginary_modes": false, "highest_frequency_cm-1": 287, "optical_frequencies_at_gamma_cm-1": [84, 87, 93, 101, 103, 116, 123, 136, 138, 142, 149, 152, 155, 160, 161, 167, 172, 175, 176, 177, 184, 246, 260, 286], "frequencies_at_zone_boundary_cm-1": {"M": [29, 63, 72, 76, 80, 94, 94, 101, 106, 117, 130, 135, 141, 144, 157, 160, 161, 162, 164, 169, 172, 173, 177, 188, 245, 262, 287], "L": [55, 76, 81, 85, 93, 96, 98, 102, 108, 129, 132, 135, 144, 146, 148, 152, 154, 163, 166, 169, 175, 179, 180, 184, 260, 269, 285], "A": [71, 76, 86, 93, 95, 100, 104, 106, 116, 120, 122, 131, 134, 144, 150, 153, 153, 161, 163, 168, 177, 179, 181, 184, 259, 265, 283]}, "dispersion_cm-1": {"(ζ, 0, 0)": {"ζ = 0": [0, 0, 0, 84, 87, 93, 101, 103, 116, 123, 136, 138, 142, 149, 152, 155, 160, 161, 167, 172, 175, 176, 177, 184, 245, 260, 286], "ζ = 1/4*": [32, 42, 51, 74, 81, 96, 101, 102, 116, 119, 132, 136, 142, 149, 155, 157, 161, 162, 165, 167, 174, 175, 180, 185, 247, 262, 286], "ζ = 1/2": [48, 65, 72, 73, 81, 90, 94, 101, 115, 116, 131, 134, 142, 146, 153, 159, 160, 162, 163, 168, 173, 175, 181, 186, 249, 264, 287]}, "(ζ, ζ, 0)": {"ζ = 0": [0, 0, 0, 84, 87, 93, 101, 103, 116, 123, 136, 138, 142, 149, 152, 155, 160, 161, 167, 172, 175, 176, 177, 184, 245, 260, 286], "ζ = 1/3*": [55, 59, 66, 79, 80, 95, 97, 103, 105, 116, 129, 134, 142, 145, 152, 158, 160, 161, 164, 171, 173, 175, 179, 187, 246, 264, 287], "ζ = 1/2": [44, 62, 71, 74, 81, 91, 93, 100, 117, 117, 131, 135, 139, 146, 152, 159, 160, 160, 163, 171, 173, 174, 182, 186, 244, 265, 287]}, "(0, 0, ζ)": {"ζ = 0": [0, 0, 0, 84, 87, 93, 101, 103, 116, 123, 136, 138, 142, 149, 152, 155, 160, 161, 167, 172, 175, 176, 177, 184, 245, 260, 286], "ζ = 1/4": [60, 61, 78, 83, 87, 91, 94, 98, 107, 131, 132, 133, 142, 144, 151, 153, 156, 166, 170, 172, 174, 177, 179, 184, 253, 264, 284], "ζ = 1/2": [71, 76, 86, 93, 95, 100, 104, 106, 116, 120, 122, 131, 134, 144, 150, 153, 153, 161, 163, 168, 177, 179, 181, 184, 259, 265, 283]}}, "density_of_states": {"bin_width_cm-1": 20, "percent_of_modes": [0, 1, 4, 9, 12, 9, 11, 18, 21, 5, 0, 0, 4, 4, 4]}, "mean_frequency_cm-1": 145, "mean_frequency_by_element_cm-1": {"Tb": 101, "Mn": 151, "Ga": 152, "Si": 246}, "debye_temperature_of_the_mean_frequency_K": 278, "widest_gap_cm-1": 56, "branch_groups": [{"branches": 24, "range_cm-1": [0, 188], "kinetic_energy_percent": {"Tb": 37, "Mn": 36, "Ga": 25}}, {"branches": 2, "range_cm-1": [244, 271], "kinetic_energy_percent": {"Si": 85}}, {"branches": 1, "range_cm-1": [283, 287], "kinetic_energy_percent": {"Si": 85, "Mn": 15}}], "zero_point_energy_meV_per_atom": 27.0, "vibrational_free_energy_meV_per_atom": {"50 K": 26, "100 K": 22, "200 K": 0, "298 K": -32, "600 K": -176, "1000 K": -427}, "vibrational_entropy_J_per_K_mol_atoms": {"50 K": 4.0, "100 K": 13.1, "200 K": 27.3, "298 K": 36.5, "600 K": 53.6, "1000 K": 66.2}, "isochoric_heat_capacity_J_per_K_mol_atoms": {"50 K": 8.5, "100 K": 17.5, "200 K": 22.6, "298 K": 23.8, "600 K": 24.7, "1000 K": 24.8}, "isochoric_specific_heat_at_298_K_J_per_g_K": 0.265, "mean_on_site_force_constant_N_per_m": {"Tb": 109, "Mn": 78, "Ga": 100, "Si": 105}, "rms_displacement_along_one_axis_at_298_K_Å": {"Tb": 0.083, "Mn": 0.088, "Ga": 0.084, "Si": 0.094}, "rms_displacement_along_one_axis_at_0_K_Å": {"Tb": 0.035, "Mn": 0.047, "Ga": 0.042, "Si": 0.053}, "rms_displacement_by_axis_at_298_K_Å": {"Tb": {"c": 0.079, "perpendicular to c": 0.085}, "Mn": {"c": 0.09, "perpendicular to c": 0.088}, "Ga": {"c": 0.079, "perpendicular to c": 0.086}, "Si": {"c": 0.079, "perpendicular to c": 0.101}}}, "structure": {"cell": {"a": 7.107, "c": 4.157}, "sites": [["Tb", "3f", 0.4163, 0, 0], ["Mn", "3g", 0.7701, 0, 0.5], ["Ga", "2d", "1/3", "2/3", 0.5], ["Si", "1a", 0, 0, 0]], "relaxed_in": "r²SCAN", "starting_structure": "a calculated one from the Materials Project"}, "ground_state": {"method": "r²SCAN", "program": "our DFT code", "energy_above_hull_meV_per_atom": 30, "magnetic_order_without_4f_moments": "antiferromagnetic"}, "notes_on_the_results": {"notes": ["The zone's boundary is listed only where a wave doubles the cell. The softest mode there has 78% of its kinetic energy on Tb and 11% on Ga, and moves the atoms mostly perpendicular to c.", "The forces are those of its calculated antiferromagnetic order at 0 K.", "The remaining notes are on the crystal's structure and ground state.", "The crystal lies 30 meV per atom above another structure of this formula, one from the Materials Project in space group P-6.", "A non-collinear magnetic order, of which none was calculated, is likely to be lower.", "In its magnetic order, a distortion strains the crystal by up to 0.7% and shifts atoms by up to 0.03 Å, which is averaged out in the structure that is given."]}, "run_times": {"this_property": ["Our DFT code, r²SCAN single point, 203 runs (spin-polarised): from 2.3 min (18 atoms, 192 k-points) to 41 min (72 atoms, 48 k-points) on 16 vCPUs, summing to 31 h.", "phonopy, phonon spectrum and thermal properties from given force constants (9 atoms): 2 s on 4 vCPUs (Intel Xeon).", "phonopy, phonon density of states from given force constants (9 atoms): 1 s on 4 vCPUs (Intel Xeon).", "phonopy, phonon dispersion from given force constants (9 atoms): 2 s on 4 vCPUs (Intel Xeon).", "Together these used 490 vCPU-hours."]}}